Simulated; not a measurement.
{"formula": "TmNiIn", "space_group": "P-62m", "property": "optical response and colour of a metal", "method": {"name": "r²SCAN", "program": "our DFT code", "known_error": "In our tests on 21 metals, its reflectance near 633 nm missed the measured one by 4 percentage points in the median, but by 19 to 28 in copper, TiN and AuAl₂, and in an earlier test by 38 in VN."}, "notes": ["The spectrum is that of independent particles, without local fields or spin–orbit coupling. The free electrons' damping isn't calculated, but taken as 0.1 eV. The transitions between bands are smeared by 0.1 eV, and their lifetimes, which would smooth peaks and dips, are left out.", "A reflectance is a flat surface's at normal incidence, and the colour is that of its mirror reflection in daylight. They and ε are means over polarisations. The film is free-standing and has that mean ε, and the sunlight is AM1.5G. The sphere is far smaller than the wavelength, and a value for a range is a mean over photon energy. The dip is the lowest clear local minimum from 390 to 750 nm, and its place is only rough.", "The 4f electrons of Tm are held in the core, so every transition from or to them is missing.", "The lowest plasmon is taken as the first energy at which ε₁ rises through zero with an ε₂ under 2, or under 5 if that zero is sharp. The strongest peak of energy loss can lie far higher. Over 8 eV ε₁ often grazes zero, so the plasmon can be many eV wide, and another zero could have counted. Its energy hasn't been tested against measurement.", "The remaining notes are on the crystal's structure and ground state.", "Tm is calculated as trivalent, with its 4f electrons held in the core, so their moment and levels are left out. Its PAW file is pslibrary's, regenerated with an added f projector that was set by agreement with VASP."], "structure": {"cell": {"a": 7.36, "c": 3.687}, "sites": [["Tm", "3f", 0.4098, 0, 0], ["Ni", "1a", 0, 0, 0], ["Ni", "2d", "1/3", "2/3", 0.5], ["In", "3g", 0.7436, 0, 0.5]], "relaxed_in": "r²SCAN", "starting_structure": "a calculated one from the Materials Project"}, "values": {"unscreened_plasma_energy_of_free_electrons_eV": 3.95, "least_unscreened_plasma_energy_over_polarisations_eV": 3.16, "polarisation_of_plasmon_and_onset": "along c", "lowest_plasmon_eV": 14.08, "interband_onset_eV": null, "reflectance_percent": {"450 nm": 47, "550 nm": 52, "633 nm": 50, "650 nm": 50}, "permittivity_at_633_nm": {"ε1": 1.4, "ε2": 17}, "dip_in_reflectance": {"wavelength_nm": 450, "reflectance_percent": 47}, "interband_ε2": {"0.5 eV": 36, "0.75 eV": 33, "1 eV": 35, "1.25 eV": 23, "1.5 eV": 19, "2 eV": 17, "3 eV": 15, "5 eV": 6.5}, "colour_CIELAB": {"L*": 77, "a*": -5, "b*": 2, "C*": 6}, "sunlight_absorbed_by_an_opaque_piece_percent": 43, "daylight_through_a_10_nm_film_percent": 24, "width_of_hyperbolic_range_eV": 0.0, "absorption_of_a_small_sphere_in_water_um2_per_um3": {"400 to 700 nm": 15, "700 to 1350 nm": 6.4}, "mean_interband_ε2_from_800_to_2500_nm": 28}, "ground_state": {"method": "r²SCAN", "program": "our DFT code", "energy_above_hull_meV_per_atom": 6, "magnetic_order_without_4f_moments": "none"}, "notes_on_the_results": {"notes": ["The free electrons' plasma energy is 3.95 eV (3.2 across c and 5.2 along c). The plasmon is given for light polarised along c, where the crystal conducts best. That polarisation's ε₁ first rises through zero at 1.61 eV, but with an ε₂ of 19 that is too damped to count as a plasmon. The lowest zero that is sharp, or has little loss, is the plasmon at 14.08 eV.", "For light polarised along c, the ε₂ of the transitions between bands is already over 1 at 0.3 eV, the lowest energy that is looked at, so no onset is given. A clear window, in which it stays under 1 just above the plasmon, is looked for only where the plasmon lies under 5 eV.", "At 633 nm, by axis, ε is 2.5 + 16i across c and −0.86 + 20i along c. Depending on the polarisation, it reflects 47% across c and 55% along c, a contrast of 7 points by the unrounded values.", "The absorption of a small sphere of it in water has no strong, clear peak between 0.5 and 5 eV, but rises to 81 μm² per μm³ by 5 eV. The sphere's plasmon needs ε₁ near −3.5 and a small ε₂.", "From 1.92 eV to 2.35 eV, ε₁ is negative for one polarisation and positive for another, and that is the widest of several such stretches. But to count as hyperbolic it has to be larger in size than ε₂ in both, and no such range is 0.05 eV wide. Within that stretch it comes nearest at 2.30 eV, where ε is 3.5 + 23i across c and −2.5 + 16i along c.", "The remaining notes are on the crystal's structure and ground state.", "Another structure of this formula, one from Alexandria in space group Pmma, lies 5 meV per atom below the crystal."]}, "run_times": {"this_property": ["Our DFT code, r²SCAN single point with independent-particle optics (9 atoms, 432 k-points, 81 empty bands): 53 min on 4 vCPUs (AMD EPYC)."]}}